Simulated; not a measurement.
{"formula": "ZrO2", "space_group": "P2_1/c", "property": "point defect", "of": {"defect": "Sm on Zr's site"}, "method": {"name": "HSE06 supercell at one k-point, with the atoms held where r²SCAN left them after a search in PBEsol, and corrected for its size, with the 4f electrons of Sm held in the core, as many as Sm³⁺ has", "program": "VASP 6.6.1, with our DFT code for the band gap and the permittivities, and pydefect 0.10.1 for the correction", "known_error": "This sort of defect wasn't checked systematically, but donors' levels deeper than 0.1 eV were 0.3 eV from measured ones on average, and anion vacancies' 0.5 eV; any level at which the 4f shell of Sm gains or loses an electron is missing, and so is any charge that needs one; it binds localised holes less deeply than our study in r²SCAN, by up to 2 eV in the widest gaps."}, "notes": ["Charges from +3 to −1 were calculated, in a supercell of 72 atoms whose images lie 9.6 Å apart. There, at one mean-value k-point, away from Γ, VASP relaxed 14 defect structures with PBEsol, and then, with r²SCAN, the best at each charge that the defect held. A relaxation stops, often at its first step in the second functional, once it is predicted to gain under 4 meV more in the first or 8 meV in the second, and that gain is counted. One that runs out of steps may have up to 50 meV left. The size correction (after Kumagai and Oba) uses a static permittivity of 17 to 23 by axis.", "The 4f electrons of Sm are held in the core, so any band edge, level or trapping that they would bring is left out.", "This Sm has no valence electron left to give once the defect's charge is −1, so at +1 the further holes are on the host's atoms. Only the nearest neighbours are listed, so longer bonds may be left out.", "The remaining notes are on the crystal's structure and ground state.", "The gap in r²SCAN is typically 20 to 30% too narrow, by our tests."], "caution": "Some of these results are doubtful; see the notes after them.", "structure": {"cell": {"a": 5.154, "b": 5.226, "c": 5.331, "beta": 99.41}, "sites": [["Zr", "4e", 0.2239, 0.0421, 0.2903], ["O", "4e", 0.0503, 0.7573, 0.0222], ["O", "4e", 0.4311, 0.1671, 0.6554]], "relaxed_in": "r²SCAN", "starting_structure": "a calculated one from the Open Quantum Materials Database"}, "values": {"host_band_gap_eV": 5.21, "stable_charges": [1, -1], "transition_levels": [{"charges": "+1/-1", "above_valence_band_eV": 0.64, "below_conduction_band_eV": 4.56}]}, "ground_state": {"method": "r²SCAN", "program": "our DFT code", "energy_above_hull_meV_per_atom": 0, "magnetic_order": "none"}, "notes_on_the_results": {"notes": ["VASP then ran HSE06 on three of the defect's structures and on the perfect cell, with the atoms held. Those are the states that were stable in r²SCAN or might become so, and the hybrid hasn't tested any other charge. The valence-band top is the perfect cell's highest level, moved by r²SCAN's step from its k-point to the true top, and the gap of 5.2 eV is HSE06's by our DFT code.", "As the Fermi level rises through the gap, the defect's charge goes from +1 to −1. (+1/−1) lies 0.64 eV above the valence-band top and 4.56 eV below the conduction-band bottom. It takes more than one electron at once (negative U), and there the charge 0 lies 0.13 eV higher.", "Counting from the valence-band top, the study from r²SCAN's energies, in the same gap, has (+1/0) unsettled at 0.41 eV; (0/−1) at 0.76 eV. That study's energy at a charge of 0 isn't plain r²SCAN's, whose self-interaction tends to spread a carrier. The trapped hole's energy is taken from its orbital, as calculated in the same structure without that carrier.", "At a charge of −1, it has 7 O at 2.21 to 2.38 Å, where Zr had 7 O at 2.05 to 2.27 Å. At a charge of +1, it has 7 O at 2.24 to 2.35 Å, where Zr had 7 O at 2.05 to 2.27 Å, and 2 O atoms have moved 0.8 to 0.9 Å off their sites, and two O have formed a bond of 1.50 Å.", "At a charge of +1, HSE06 leaves a force of 1.0 eV/Å, net of any in the perfect cell, on an atom, so that state might gain up to some tenths of an eV by relaxing. With self-interaction taken out, the study in r²SCAN traps a hole 0.76 eV from the valence-band top, at a charge of 0. Methods can differ by half an eV or more on such a carrier, even on one structure.", "HSE06 often makes so wide a gap too narrow, by a few tenths of an eV or, in the widest, by over 2 eV, so levels may lie further from one edge or both than is given, and one just inside the true gap may be missed.", "The remaining notes are on the crystal's structure and ground state.", "The crystal's relaxation moved far from the starting structure."]}, "run_times": {"this_property": ["Our DFT code, r²SCAN single point (12 atoms, 72 k-points): 22 s on 4 vCPUs (Intel Xeon).", "Our DFT code, HSE06 single point with band energies (12 atoms, 40 k-points, bands at 3 k-points): 31 s on 16 vCPUs (AMD EPYC).", "Our DFT code, r²SCAN single point with band energies (12 atoms, 126 k-points, bands at 4 k-points): 12 s on 4 vCPUs (Intel Xeon).", "Our DFT code, r²SCAN DFPT Γ-point phonons, permittivity and Born charges with their ground state (12 atoms, 72 k-points, further k-points of its own for the field's response): 23 s on 16 vCPUs (AMD EPYC).", "pydefect, finite-size charge corrections, 24 runs: 2 to 4 s each on 4 vCPUs, summing to 68 s.", "Its runs, timed or not, include those on the perfect crystal, and the semilocal search for the defect's structures."]}}